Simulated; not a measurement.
{"formula": "Ba2NdRuO6", "space_group": "Fm-3m", "property": "band gap and magnetic moments under pressure", "method": {"name": "r²SCAN, from cells of slightly less and more volume with the shape and atoms relaxed, at 0 K", "program": "our DFT code", "known_error": "In our tests of r²SCAN on nine mostly stiff crystals without moments, the gap's dE/d ln V was on average 1.0 eV from the measured one and its dE/dP 7 meV per GPa, though a soft crystal's error per GPa can be many times that, and those tests say nothing of a magnet's slopes; none of those tests used our PAW files with 4f in the core."}, "notes": ["With 4f held in the core, the band edges are those of the other electrons, and the real crystal may have a 4f level between them.", "The remaining notes are on the crystal's structure and ground state.", "Nd is calculated as trivalent, with its 4f electrons held in the core, so their moment and levels are left out. Its PAW file is pslibrary's, regenerated with an added f projector that was set by agreement with VASP.", "r²SCAN can choose the wrong magnetic order, or give one to a crystal that really has none."], "caution": "Some of these results are doubtful; see the notes after them.", "values": {"gap_slope_with_pressure_meV_per_GPa": -9.3, "gap_slope_with_log_volume_eV": 1.32, "least_direct_gap_slope_with_log_volume_eV": 1.15, "log_moment_slope_with_log_volume": 0.15, "hydrostatic_bulk_modulus_GPa": 142}, "structure": {"cell": {"a": 8.516}, "sites": [["Ba", "8c", 0.25, 0.25, 0.25], ["Nd", "4a", 0, 0, 0], ["Ru", "4b", 0.5, 0.5, 0.5], ["O", "24e", 0.2708, 0, 0]], "relaxed_in": "r²SCAN", "starting_structure": "a calculated one from the Materials Project"}, "ground_state": {"method": "r²SCAN", "program": "our DFT code", "energy_above_hull_meV_per_atom": 0, "band_gap_eV": 0.99, "magnetic_order_without_4f_moments": "antiferromagnetic"}, "notes_on_the_results": {"notes": ["With 2% less and more volume (steps of 0.02 in ln V), and the shape and atoms relaxed, in the same magnetic order, the pressure changes by +2.97 and −2.71 GPa, which is a bulk modulus of 142 GPa.", "The r²SCAN gap changes by −27 meV when squeezed and by +25 meV when stretched, so dE/d ln V is 1.32 eV and dE/dP is −9.3 meV per GPa.", "The least direct gap changes by −24 meV when squeezed and by +22 meV when stretched, so its dE/d ln V is 1.15 eV and its dE/dP is −8.1 meV per GPa.", "The integral of the spin density's size, which is 0.30 μB per atom, changes by −0.31% when squeezed and by +0.30% when stretched, so d ln m/d ln V is 0.15.", "Its elastic constants didn't settle whether the structure is mechanically stable, and these results are for it with its symmetry kept.", "The remaining notes are on the crystal's structure and ground state.", "Without a U, the gap in r²SCAN of a compound with moments on an open d shell can be several times too narrow.", "The ground state leaves out spin–orbit coupling, which is strong on Ru, and can change or remove the moments, and with them the order and any gap."]}, "run_times": {"this_property": ["Our DFT code, r²SCAN relaxation in a fixed cell, 5 runs (20 atoms, 108 k-points, spin-polarised): from 16 s (1 step) to 24 s (3 steps) on 16 vCPUs (AMD EPYC), summing to 96 s.", "Our DFT code, r²SCAN single point with band energies, 3 runs (20 atoms, 108 k-points, bands at 16 k-points, spin-polarised): 9 to 12 s each on 16 vCPUs (AMD EPYC), summing to 33 s.", "Together these used 34 vCPU-minutes."]}}